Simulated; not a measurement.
{"formula": "BaSc2O(BO3)2", "space_group": "R32", "property": "large polarons", "method": {"name": "r²SCAN, by Fröhlich's model and Feynman's solution of it, from the band masses, the Born charges and the vibrations at Γ", "program": "dft", "known_error": "In our tests on six simple semiconductors and halides, the electrons' coupling lay within 20% of the value that follows from measurements in five (listed by Devreese, arXiv:cond-mat/0004497) and was half of it in CuCl (whose measured phonon we took from memory), and holes, edges of d or f bands and compounds of Pb, Bi or Po weren't tested."}, "notes": ["Masses are in electron masses, at the polar phonons' energy from each band edge, and α is the Fröhlich coupling. The model leaves out short-range forces, which can trap a carrier whatever its α.", "The remaining notes are on the crystal's structure and ground state.", "The gap in r²SCAN is typically 20 to 30% too narrow, by our tests."], "caution": "Some of these results are doubtful; see the notes after them.", "values": {"electron_frohlich_coupling": 3.05, "electron_polaron_binding_meV": 180, "electron_polaron_mass_m_e": 1.3, "hole_frohlich_coupling": 7.01, "hole_polaron_binding_meV": null, "hole_polaron_mass_m_e": null, "mean_longitudinal_polar_phonon_meV": 57}, "structure": {"cell": {"a": 5.264, "c": 26.595}, "sites": [["Ba", "3a", 0, 0, 0], ["Sc", "6c", 0, 0, 0.4289], ["B", "6c", 0, 0, 0.27], ["O", "3b", 0, 0, 0.5], ["O", "18f", 0.0475, 0.441, 0.9379]], "relaxed_in": "r²SCAN", "starting_structure": "a calculated one from the Open Quantum Materials Database"}, "ground_state": {"method": "r²SCAN", "program": "dft", "energy_above_hull_meV_per_atom": 137, "magnetic_order": "none"}, "notes_on_the_results": {"notes": ["ε∞ is 2.64 and ε₀ is 6.40, and 1/ε∞ − 1/ε₀, as a mean over directions, is 0.223. The longitudinal polar modes that screen most lie between 15 and 167 meV. One mean stands for them only roughly.", "Electrons, at Γ: the conductivity mass is 0.66, and α uses ⟨√m⟩² = 0.65. Summed over the polar modes, α is 3.05, and with a mean phonon of 57 meV the length √(ħ/2mω) is 10.2 Å. The polaron is bound by 180 meV, and its mass is 1.3.", "Holes, at Γ: the conductivity mass is 3.5, and α uses ⟨√m⟩² = 3.4. Summed over the polar modes, α is 7.01, and with a mean phonon of 56 meV the length √(ħ/2mω) is 4.4 Å. The polaron is bound by 457 meV, and its mass is 83. With the band's anisotropy, the coupling adds to the polaron's mass, to first order, as α = 8.62 would in a round band. By direction and band, the masses run from about 1.9 to 14 or more, so one mass stands for them only roughly. The polaron's binding and mass count as no value, since so strongly coupled a carrier may well trap itself and hop, which a large polaron's model doesn't describe.", "Each band within 0.12 eV of an edge is calculated out to 0.4 Å⁻¹ from it, and interpolated smoothly between the calculated directions. The conductivity mass is from the carriers' mean squared speed in those bands, by Boltzmann's weights. Their kT is set to two fifths of the phonons' energy, so that a parabolic band's current would be carried at that energy.", "For the coupling and the range of masses, a band is taken as a parabola in each direction, which understates α and the polaron's mass where it flattens further out. Where it doesn't reach the phonons' energy, the parabola is fitted where it comes nearest to that, and is rough. In the coupling, a split-off band counts by its Boltzmann factor at 300 K, or is left out if it's over 0.04 eV away and flat in some direction. A polaron's mass is the conductivity mass times the factor that Feynman's whole solution gives for the ellipsoid that best fits its band.", "The lowest vibration at Γ, at 29 cm⁻¹, is too near zero to tell whether the crystal would distort."]}, "run_times": {"this_property": ["r²SCAN DFPT Γ-point phonons, permittivity and Born charges with their ground state (12 atoms, 49 k-points, further k-points of its own for the field's response): 34 s on 16 vCPUs (Intel Xeon).", "r²SCAN single point with band energies (12 atoms, 49 k-points, bands at 56 k-points): 31 s on 4 vCPUs (Intel Xeon).", "Together these used 11 vCPU-minutes."]}}